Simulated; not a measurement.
{"formula": "Mg4ZrNb3N8", "space_group": "R-3m", "property": "relaxed structure and formation energy", "method": {"name": "r²SCAN", "program": "dft", "known_error": "On compounds other than oxides and halides in our tests, it missed measured formation enthalpies by 0.06 eV per atom and volumes by 1.6% on average. Its competing phases and elements may have used any of our builds. Put on one zero, their energies agreed within 0.13 meV per atom in nine of ten, but about one magnetic run in fifty ended in another state."}, "notes": ["A learned potential took the relaxation's first steps, and DFT finished it. No distortion of lower symmetry was looked for, except any that an order of spins or orbitals brings, so the crystal may be unstable against one.", "The hull is built from a list of measured and predicted phases of these elements, in the same method. Most of those were relaxed by a learned potential and then loosely by DFT, which in a few left the potential's cell as it was.", "In our tests the cohesive energies of 22 transition metals missed by 0.4 eV per atom on average, and a compound carries its elements' errors in proportion.", "The states at the Fermi level are averaged over about 0.1 eV.", "A label such as Mg1 counts that element's sites, in the structure's order.", "The formation energy is relative to hcp Mg, ω-Zr (lower in r²SCAN than its usual form), bcc Nb and N₂ molecules.", "Our list of phases has no other structure of this formula, so none was compared."], "structure": {"cell": {"a": 6.187, "c": 15.45}, "sites": [["Mg", "3a", 0, 0, 0], ["Mg", "9e", 0.5, 0, 0], ["Zr", "3b", 0, 0, 0.5], ["Nb", "9d", 0.5, 0, 0.5], ["N", "6c", 0, 0, 0.2481], ["N", "18h", 0.1638, 0.8362, 0.0858]], "relaxed_in": "r²SCAN", "before_relaxation": {"source": "a calculated one from the Alexandria database", "space_group": "R-3m", "cell": {"a": 6.231, "c": 15.588}, "sites": [["Mg", "3a", 0, 0, 0], ["Mg", "9e", 0.5, 0, 0], ["Zr", "3b", 0, 0, 0.5], ["Nb", "9d", 0.5, 0, 0.5], ["N", "6c", 0, 0, 0.2486], ["N", "18h", 0.1638, 0.8362, 0.0853]]}}, "values": {"formation_energy_eV_per_atom": -1.302, "energy_above_hull_meV_per_atom": 84, "cohesive_energy_eV_per_atom": 5.69, "band_gap_eV": 0.0, "states_at_fermi_level_per_eV_per_atom": 0.26, "unenhanced_sommerfeld_coefficient_mJ_per_K2_per_mol_of_atoms": 0.61, "density_g_per_cm3": 5.63, "volume_Å3_per_atom": 10.67, "magnetic_order": "none", "dimensions_of_bonding": 3, "is_polar": false, "nearest_neighbours_Å": {"Nb–N": 2.17, "Mg–N": 2.2, "Zr–N": 2.2}, "neighbours": {"Mg1": "6 N at 2.20 Å [MgN₆ octahedron]", "Mg2": "6 N (2 at 2.22 and 4 at 2.24 Å) [MgN₆ octahedron]", "Zr": "6 N at 2.20 Å and 6 Nb at 3.09 Å [ZrN₆ octahedron]", "Nb": "6 N (4 at 2.17 and 2 at 2.19 Å), 2 Zr at 3.09 Å and 4 Nb at 3.09 Å [NbN₆ octahedron]", "N1": "3 Nb at 2.19 Å and 3 Mg at 2.22 Å", "N2": "2 Nb at 2.17 Å, 3 Mg (1 at 2.20 and 2 at 2.24 Å) and 1 Zr at 2.20 Å"}, "shortest_distances_of_other_pairs_Å": {"Mg–Mg": 3.09, "Mg–Zr": 3.13, "Mg–Nb": 3.13}, "lowest_mixture_of_other_formulas": [{"formula": "MgNb2N3", "space_group": "P6_3/mcm", "share_of_atoms": 0.375, "formation_energy_eV_per_atom": -1.381, "structure_is_from": "our own calculations"}, {"formula": "Mg2NbN3", "space_group": "C2/c", "share_of_atoms": 0.375, "formation_energy_eV_per_atom": -1.241, "structure_is_from": "the Materials Project"}, {"formula": "MgZrN2", "space_group": "I4_1/amd", "share_of_atoms": 0.25, "formation_energy_eV_per_atom": -1.609, "structure_is_from": "the Materials Project"}], "energy_above_that_mixture_meV_per_atom": 84}, "notes_on_the_results": {"notes": ["Through its 6 N, Mg1 shares edges with 6 Mg and 6 Nb, and corners with 6 Zr. Through its 6 N, Mg2 shares edges with 6 Mg, 2 Zr and 4 Nb, and corners with 6 Nb. Through its 6 N, Zr shares edges with 6 Mg and 6 Nb, and corners with 6 Mg. Through its 6 N, Nb shares edges with 6 Mg, 2 Zr and 4 Nb, and corners with 6 Mg.", "No lower state came from starting with parallel or opposed spins."]}, "run_times": {"relaxation_and_ground_state": ["The learned potential PET-MAD, first guess at the structure, which DFT may not use (16 atoms): 16 s on 4 vCPUs (Intel Xeon).", "r²SCAN single point, 5 runs (16 atoms): from 9 s (6×6×6 k-mesh, light settings) to 15 s (6×6×6 k-mesh, spin-polarised, light settings) on 4 vCPUs, summing to 63 s.", "r²SCAN single point, 6 runs: from 10 s (16 atoms, 6×6×6 k-mesh, spin-polarised, light settings) to 30 s (32 atoms, 108 k-points, spin-polarised, light settings) on 16 vCPUs, summing to 1.8 min.", "r²SCAN relaxation (16 atoms, 6×6×6 k-mesh, 5 steps): 10 s on 16 vCPUs (AMD EPYC).", "r²SCAN single point with band energies (16 atoms, 320 k-points, bands at 162 k-points): 28 s on 16 vCPUs (Intel Xeon).", "Together these used 44 vCPU-minutes."]}}